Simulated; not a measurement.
{"material": "Zr₂Cu on diamond(110)", "family": "contacts to diamond", "design": {"semiconductor": "diamond", "face": "(110)", "contact": "Zr2Cu", "termination": null}, "name": "Zr₂Cu on diamond(110)", "semiconductor": "diamond", "semiconductor_face": "(110)", "contact": "Zr2Cu", "contact_structure": "relaxed from COD 1524981", "contact_space_group": "I4/mmm", "spin": "none, so any magnetic order is left out", "terminating_element": null, "segregated_element": null, "method": "Periodic cells of alternating semiconductor and contact, each with two interfaces and its own orientation of the contact, which takes the strain. The learned potential PET-MAD chose each cell's endings and arrangement. Our DFT code then relaxed all but the semiconductor's middle in r²SCAN (PAW, 480 eV). A barrier joins r²SCAN's Fermi level to the bulk's HSE06 band edges through the electrostatic potential in that middle, with spin–orbit coupling in the valence edge. It and the interface energy are means of the cell's two interfaces. The interface energy is against the bulk semiconductor and the strained contact, whose strain energy is the learned potential's, at the chemical potentials given, which are in the middle of any range that is left free, and against the pure element for any added atoms. That with no reservoir has each cell at the potentials that favour it least, of those that the two crystals allow. A relaxation has settled once its forces are under 0.12 eV/Å and the next step promises under 0.03 eV, or once they are under 0.35 eV/Å and two steps have gained under 0.03 eV.", "check_against_measurements": {"summary": "This method failed its comparison with measurements on such contacts. Against published hole barriers of 38 contacts on bare or terminated diamond, it was 0.62 eV off (root mean square), and 0.31 eV too high on average. The difference between two contacts or terminations was 0.66 eV off, which ties with the 0.67 eV of predicting none. Compounds and interface energies are unchecked. That comparison came before terminated faces were made to keep their order, and a rerun of most of those cases was no better. The calculated gap is 5.30 eV, against a measured 5.47 (as quoted by Baumann and Nemanich, Journal of Applied Physics 83, 2072, 1998). So these values are this method's, and aren't known to be a real contact's.", "properties": {}}, "notes": ["every interface is clean and at 0 K; the search lets the outer 3 to 4 Å of each crystal mix, which for a reactive metal can take up most or all of the contact, as that may be only 11 Å thick", "the search is short and can miss the lowest arrangement, and the barriers have no image lowering or band bending", "the k-mesh is shifted to leave out the zone's centre, so states at a band's very edge aren't sampled; a negative barrier means that the Fermi level lies in the band, and its size is rough", "VASP supplied the band edges' small steps from the k-mesh to the true extrema, and the spin–orbit shift"], "electron_barrier_eV": 4.27, "hole_barrier_eV": 1.03, "hse06_band_gap_eV": 5.3, "interface_energy_J_per_m2": 2.68, "interface_energy_with_no_reservoir_J_per_m2": 2.73, "values_are": "means over the cells", "cells_without_a_result": 0, "barrier_standard_error_eV": 0.1, "barrier_standard_error_is": "from the 0.14 eV by which such a contact's cells usually scatter", "chemical_potentials_against_the_elements_eV": {"C": 0.0, "Zr": -0.1, "Cu": -0.2}, "cells": [{"contact_face": "(001)", "contact_strains_percent": [5.0, -1.0], "area_angstrom2": 53.8, "formula": "C158Cu15Zr30", "electron_barrier_eV": 4.24, "hole_barrier_eV": 1.05, "interface_energy_J_per_m2": 2.64, "k_mesh": [4, 4, 1], "largest_force_eV_per_angstrom": 0.195, "relaxation_settled": true, "thickest_mixed_layer_angstrom": 0.0, "contact_atoms": 45, "contact_atoms_over_3.6_angstrom_from_the_semiconductors": 33, "structure_from_the_learned_potential": {"lattice_angstrom": [[0.0, 7.121, 0.0], [-7.553, 0.0, 0.0], [2.459, -1.459, 33.016]], "species": ["Cu", "Cu", "Cu", "Cu", "Cu", "Zr", "Zr", "Zr", "Zr", "Zr", "C", "C", "C", "C", "C", "C", "C", "C", "C", "C", "C", "C", "C", "C", "C", "C", "C", "C", "C", "C", "C", "C", "C", "C", "C", "C", "C", "C", "C", "C", "C", "C", "C", "C", "C", "C", "C", "C", "C", "C", "C", "C", "C", "C", "C", "C", "C", "C", "C", "C", "C", "C", "C", "C", "C", "C", "C", "C", "C", "C", "C", "C", "C", "C", "C", "C", "C", "C", "C", "C", "C", "C", "C", "C", "C", "C", "C", "C", "C", "C", "C", "C", "C", "C", "C", "C", "C", "C", "C", "C", "C", "C", "C", "C", "C", "C", "C", "C", "C", "C", "C", "C", "C", "C", "C", "C", "C", "C", "C", "C", "C", "C", "C", "C", "C", "C", "C", "C", "C", "C", "C", "C", "C", "C", "C", "C", "C", "C", "C", "C", "C", "C", "C", "C", "C", "C", "C", "C", "C", "C", "C", "C", "C", "C", "C", "C", "C", "C", "C", "C", "C", "C", "C", "C", "C", "C", "C", "C", "Zr", "Zr", "Zr", "Zr", "Zr", "Cu", "Cu", "Cu", "Cu", "Cu", "Zr", "Zr", "Zr", "Zr", "Zr", "Zr", "Zr", "Zr", "Zr", "Zr", "Cu", "Cu", "Cu", "Cu", "Cu", "Zr", "Zr", "Zr", "Zr", "Zr", "Zr", "Zr", "Zr", "Zr", "Zr"], "cartesian_positions_angstrom": [[-5.809, 3.959, -10.547], [-4.319, 1.316, -10.523], [-0.056, 6.752, -10.461], [-1.48, 2.652, -10.457], [-2.626, 5.444, -10.434], [-5.121, 6.176, -8.903], [-6.609, 1.804, -8.85], [-0.366, 4.617, -8.722], [-3.7, 3.452, -8.706], [-2.107, 0.622, -8.663], [-7.45, 6.897, -8.422], [-0.003, 6.226, -6.986], [-3.81, 5.363, -6.959], [-5.031, 2.61, -6.937], [-2.543, 6.202, -6.931], [-2.512, 2.62, -6.926], [-3.765, 1.776, -6.923], [-6.302, 5.36, -6.917], [-7.55, 2.683, -6.913], [-1.239, 1.828, -6.902], [-1.296, 5.363, -6.875], [-5.061, 6.189, -6.812], [-6.29, 1.826, -6.788], [-5.042, 3.573, -5.688], [-6.307, 4.436, -5.702], [-3.79, 4.434, -5.694], [-3.782, 0.869, -5.683], [-1.264, 0.874, -5.672], [-0.013, 0.012, -5.681], [-7.564, 3.587, -5.674], [-2.531, 3.569, -5.673], [-2.537, 0.0, -5.675], [-1.281, 4.447, -5.658], [-5.047, 0.012, -5.653], [-6.308, 0.878, -5.648], [-5.051, 2.669, -4.416], [-0.006, 6.219, -4.422], [-2.527, 2.665, -4.412], [-0.011, 2.675, -4.412], [-2.524, 6.233, -4.408], [-6.292, 5.333, -4.42], [-3.79, 1.785, -4.416], [-3.782, 5.34, -4.416], [-5.038, 6.236, -4.4], [-1.264, 1.78, -4.41], [-1.271, 5.339, -4.402], [-6.312, 1.777, -4.394], [0.0, 0.0, -3.147], [-1.259, 4.451, -3.147], [0.0, 3.561, -3.147], [-1.259, 0.89, -3.147], [-5.036, 0.0, -3.147], [-6.294, 4.451, -3.147], [-5.036, 3.561, -3.147], [-6.294, 0.89, -3.147], [-2.518, 0.0, -3.147], [-3.777, 4.451, -3.147], [-2.518, 3.561, -3.147], [-3.777, 0.89, -3.147], [-6.294, 1.78, -1.888], [0.0, 6.231, -1.888], [-6.294, 5.341, -1.888], [0.0, 2.67, -1.888], [-3.777, 1.78, -1.888], [-5.036, 6.231, -1.888], [-3.777, 5.341, -1.888], [-5.036, 2.67, -1.888], [-1.259, 1.78, -1.888], [-2.518, 6.231, -1.888], [-1.259, 5.341, -1.888], [-2.518, 2.67, -1.888], [-5.036, 3.561, -0.629], [-6.294, 0.89, -0.629], [-5.036, 0.0, -0.629], [-6.294, 4.451, -0.629], [-2.518, 3.561, -0.629], [-3.777, 0.89, -0.629], [-2.518, 0.0, -0.629], [-3.777, 4.451, -0.629], [0.0, 3.561, -0.629], [-1.259, 0.89, -0.629], [0.0, 0.0, -0.629], [-1.259, 4.451, -0.629], [-3.777, 5.341, 0.629], [-5.036, 2.67, 0.629], [-3.777, 1.78, 0.629], [-5.036, 6.231, 0.629], [-1.259, 5.341, 0.629], [-2.518, 2.67, 0.629], [-1.259, 1.78, 0.629], [-2.518, 6.231, 0.629], [-6.294, 5.341, 0.629], [-7.553, 2.67, 0.629], [-6.294, 1.78, 0.629], [-7.553, 6.231, 0.629], [-2.518, 0.0, 1.888], [-3.777, 4.451, 1.888], [-2.518, 3.561, 1.888], [-3.777, 0.89, 1.888], [0.0, 0.0, 1.888], [-1.259, 4.451, 1.888], [0.0, 3.561, 1.888], [-1.259, 0.89, 1.888], [-5.036, 0.0, 1.888], [-6.294, 4.451, 1.888], [-5.036, 3.561, 1.888], [-6.294, 0.89, 1.888], [-1.259, 1.78, 3.147], [-2.518, 6.231, 3.147], [-1.259, 5.341, 3.147], [-2.518, 2.67, 3.147], [-6.294, 1.78, 3.147], [-7.553, 6.231, 3.147], [-6.294, 5.341, 3.147], [-7.553, 2.67, 3.147], [-3.777, 1.78, 3.147], [-5.036, 6.231, 3.147], [-3.777, 5.341, 3.147], [-5.036, 2.67, 3.147], [-7.557, 0.004, 4.398], [-5.038, 3.559, 4.403], [-1.264, 0.895, 4.403], [-2.519, -0.003, 4.411], [-2.52, 3.566, 4.409], [-6.292, 4.455, 4.412], [-3.78, 4.449, 4.408], [-5.04, 0.001, 4.408], [-6.298, 0.894, 4.415], [-7.549, 3.565, 4.408], [-1.258, 4.45, 4.412], [-3.777, 0.887, 4.407], [-7.554, 6.236, 5.644], [-5.032, 2.67, 5.658], [-1.262, 1.779, 5.658], [-6.294, 5.349, 5.666], [-2.519, 2.671, 5.668], [-5.03, 6.23, 5.665], [-2.519, 6.226, 5.675], [-3.776, 1.78, 5.663], [-0.007, 2.673, 5.666], [-3.774, 5.336, 5.673], [-6.297, 1.79, 5.684], [-1.259, 5.344, 5.673], [-7.553, 0.012, 6.899], [-1.259, 0.882, 6.909], [-5.034, 3.561, 6.913], [-6.298, 4.432, 6.922], [-3.775, 0.89, 6.93], [-3.777, 4.434, 6.934], [-5.048, 0.011, 6.93], [-2.525, 0.022, 6.938], [-6.295, 0.882, 6.942], [-2.51, 3.577, 6.946], [-7.555, 3.573, 6.945], [-1.262, 4.448, 6.948], [-0.012, 6.184, 8.041], [-1.238, 1.829, 8.069], [-5.004, 2.647, 8.129], [-5.068, 6.18, 8.162], [-6.307, 5.329, 8.164], [0.001, 2.657, 8.17], [-2.543, 6.233, 8.177], [-3.757, 1.817, 8.18], [-3.794, 5.391, 8.177], [-1.272, 5.408, 8.196], [-2.489, 2.651, 8.212], [-6.3, 1.795, 8.238], [-6.401, 1.128, 9.678], [-4.18, 0.276, 9.91], [-2.593, 4.56, 9.952], [-5.931, 3.393, 9.971], [-7.219, 6.212, 10.1], [-1.171, 1.836, 10.165], [-3.668, 2.568, 11.68], [-4.81, 5.362, 11.699], [-6.227, 1.25, 11.717], [-1.961, 6.686, 11.76], [-0.492, 4.062, 11.783], [-5.72, 3.316, 13.404], [-4.15, 0.418, 13.376], [-2.687, 4.63, 13.396], [-1.158, 1.83, 13.347], [-7.169, 6.173, 13.34], [-0.407, 3.99, 15.466], [-6.454, 1.146, 15.481], [-4.942, 5.422, 15.477], [-3.421, 2.543, 15.482], [-1.895, 6.833, 15.458], [-2.672, 4.705, 17.092], [-1.159, 1.851, 17.158], [-7.216, 6.137, 17.141], [-5.694, 3.278, 17.126], [-4.169, 0.422, 17.111], [-0.407, 4.006, 18.779], [-6.438, 1.127, 18.784], [-4.922, 5.402, 18.778], [-3.419, 2.559, 18.799], [-1.932, 6.837, 18.806], [-2.664, 4.719, 20.922], [-1.144, 1.919, 20.868], [-7.223, 6.129, 20.884], [-5.664, 3.232, 20.857], [-4.21, 0.374, 20.925]]}, "structure_relaxed_in_r2scan": {"lattice_angstrom": [[0.0, 7.121, 0.0], [-7.553, 0.0, 0.0], [2.251, -1.442, 33.091]], "species": ["Cu", "Cu", "Cu", "Cu", "Cu", "Zr", "Zr", "Zr", "Zr", "Zr", "C", "C", "C", "C", "C", "C", "C", "C", "C", "C", "C", "C", "C", "C", "C", "C", "C", "C", "C", "C", "C", "C", "C", "C", "C", "C", "C", "C", "C", "C", "C", "C", "C", "C", "C", "C", "C", "C", "C", "C", "C", "C", "C", "C", "C", "C", "C", "C", "C", "C", "C", "C", "C", "C", "C", "C", "C", "C", "C", "C", "C", "C", "C", "C", "C", "C", "C", "C", "C", "C", "C", "C", "C", "C", "C", "C", "C", "C", "C", "C", "C", "C", "C", "C", "C", "C", "C", "C", "C", "C", "C", "C", "C", "C", "C", "C", "C", "C", "C", "C", "C", "C", "C", "C", "C", "C", "C", "C", "C", "C", "C", "C", "C", "C", "C", "C", "C", "C", "C", "C", "C", "C", "C", "C", "C", "C", "C", "C", "C", "C", "C", "C", "C", "C", "C", "C", "C", "C", "C", "C", "C", "C", "C", "C", "C", "C", "C", "C", "C", "C", "C", "C", "C", "C", "C", "C", "C", "C", "Zr", "Zr", "Zr", "Zr", "Zr", "Cu", "Cu", "Cu", "Cu", "Cu", "Zr", "Zr", "Zr", "Zr", "Zr", "Zr", "Zr", "Zr", "Zr", "Zr", "Cu", "Cu", "Cu", "Cu", "Cu", "Zr", "Zr", "Zr", "Zr", "Zr", "Zr", "Zr", "Zr", "Zr", "Zr"], "cartesian_positions_angstrom": [[-5.656, 3.952, -10.622], [-4.137, 1.395, -10.518], [-0.049, 6.702, -10.386], [-1.42, 2.645, -10.484], [-2.528, 5.411, -10.49], [-5.031, 6.263, -8.894], [-6.479, 1.789, -8.883], [-0.217, 4.553, -8.629], [-3.699, 3.512, -8.633], [-1.995, 0.709, -8.624], [-7.348, 6.914, -8.367], [0.027, 6.225, -6.969], [-3.795, 5.36, -6.949], [-5.019, 2.616, -6.914], [-2.545, 6.223, -6.949], [-2.487, 2.61, -6.907], [-3.752, 1.795, -6.883], [-6.285, 5.356, -6.88], [-7.528, 2.67, -6.907], [-1.218, 1.823, -6.858], [-1.303, 5.375, -6.905], [-5.042, 6.184, -6.801], [-6.283, 1.821, -6.797], [-5.029, 3.567, -5.689], [-6.288, 4.437, -5.673], [-3.78, 4.439, -5.687], [-3.771, 0.862, -5.676], [-1.251, 0.876, -5.668], [-0.001, 0.009, -5.663], [-7.55, 3.588, -5.672], [-2.512, 3.584, -5.673], [-2.523, -0.002, -5.674], [-1.26, 4.467, -5.675], [-5.036, 0.009, -5.647], [-6.295, 0.877, -5.656], [-5.029, 2.668, -4.414], [0.001, 6.222, -4.415], [-2.514, 2.667, -4.413], [0.001, 2.671, -4.408], [-2.521, 6.228, -4.406], [-6.29, 5.339, -4.403], [-3.772, 1.782, -4.412], [-3.778, 5.343, -4.41], [-5.036, 6.228, -4.392], [-1.254, 1.781, -4.402], [-1.264, 5.345, -4.4], [-6.294, 1.78, -4.395], [0.0, 0.0, -3.147], [-1.259, 4.451, -3.147], [0.0, 3.561, -3.147], [-1.259, 0.89, -3.147], [-5.036, 0.0, -3.147], [-6.294, 4.451, -3.147], [-5.036, 3.561, -3.147], [-6.294, 0.89, -3.147], [-2.518, 0.0, -3.147], [-3.777, 4.451, -3.147], [-2.518, 3.561, -3.147], [-3.777, 0.89, -3.147], [-6.294, 1.78, -1.888], [0.0, 6.231, -1.888], [-6.294, 5.341, -1.888], [0.0, 2.67, -1.888], [-3.777, 1.78, -1.888], [-5.036, 6.231, -1.888], [-3.777, 5.341, -1.888], [-5.036, 2.67, -1.888], [-1.259, 1.78, -1.888], [-2.518, 6.231, -1.888], [-1.259, 5.341, -1.888], [-2.518, 2.67, -1.888], [-5.036, 3.561, -0.629], [-6.294, 0.89, -0.629], [-5.036, 0.0, -0.629], [-6.294, 4.451, -0.629], [-2.518, 3.561, -0.629], [-3.777, 0.89, -0.629], [-2.518, 0.0, -0.629], [-3.777, 4.451, -0.629], [0.0, 3.561, -0.629], [-1.259, 0.89, -0.629], [0.0, 0.0, -0.629], [-1.259, 4.451, -0.629], [-3.777, 5.341, 0.629], [-5.036, 2.67, 0.629], [-3.777, 1.78, 0.629], [-5.036, 6.231, 0.629], [-1.259, 5.341, 0.629], [-2.518, 2.67, 0.629], [-1.259, 1.78, 0.629], [-2.518, 6.231, 0.629], [-6.294, 5.341, 0.629], [-7.553, 2.67, 0.629], [-6.294, 1.78, 0.629], [-7.553, 6.231, 0.629], [-2.518, 0.0, 1.888], [-3.777, 4.451, 1.888], [-2.518, 3.561, 1.888], [-3.777, 0.89, 1.888], [0.0, 0.0, 1.888], [-1.259, 4.451, 1.888], [0.0, 3.561, 1.888], [-1.259, 0.89, 1.888], [-5.036, 0.0, 1.888], [-6.294, 4.451, 1.888], [-5.036, 3.561, 1.888], [-6.294, 0.89, 1.888], [-1.259, 1.78, 3.147], [-2.518, 6.231, 3.147], [-1.259, 5.341, 3.147], [-2.518, 2.67, 3.147], [-6.294, 1.78, 3.147], [-7.553, 6.231, 3.147], [-6.294, 5.341, 3.147], [-7.553, 2.67, 3.147], [-3.777, 1.78, 3.147], [-5.036, 6.231, 3.147], [-3.777, 5.341, 3.147], [-5.036, 2.67, 3.147], [-7.55, 0.0, 4.401], [-5.034, 3.561, 4.406], [-1.261, 0.887, 4.402], [-2.52, -0.001, 4.407], [-2.52, 3.564, 4.41], [-6.293, 4.448, 4.403], [-3.777, 4.449, 4.408], [-5.036, -0.001, 4.405], [-6.292, 0.89, 4.405], [-7.553, 3.565, 4.403], [-1.26, 4.447, 4.405], [-3.776, 0.889, 4.409], [-7.551, 6.232, 5.652], [-5.031, 2.666, 5.657], [-1.258, 1.783, 5.651], [-6.295, 5.337, 5.664], [-2.515, 2.672, 5.669], [-5.039, 6.226, 5.658], [-2.517, 6.225, 5.67], [-3.772, 1.786, 5.668], [-0.003, 2.675, 5.658], [-3.778, 5.344, 5.67], [-6.296, 1.786, 5.673], [-1.26, 5.339, 5.67], [-7.551, 0.012, 6.915], [-1.257, 0.88, 6.908], [-5.03, 3.544, 6.932], [-6.295, 4.421, 6.927], [-3.773, 0.889, 6.932], [-3.782, 4.429, 6.929], [-5.044, 0.01, 6.926], [-2.523, 0.026, 6.932], [-6.291, 0.88, 6.922], [-2.518, 3.571, 6.948], [-7.555, 3.57, 6.934], [-1.263, 4.437, 6.944], [-0.005, 6.185, 8.053], [-1.249, 1.827, 8.062], [-4.986, 2.63, 8.156], [-5.071, 6.182, 8.116], [-6.312, 5.336, 8.163], [-0.004, 2.65, 8.139], [-2.535, 6.215, 8.144], [-3.742, 1.787, 8.207], [-3.8, 5.396, 8.166], [-1.268, 5.39, 8.17], [-2.494, 2.652, 8.212], [-6.315, 1.785, 8.228], [-6.486, 1.101, 9.627], [-4.279, 0.175, 9.879], [-2.577, 4.502, 9.891], [-6.062, 3.456, 9.885], [-7.344, 6.222, 10.138], [-1.246, 1.747, 10.155], [-3.744, 2.599, 11.744], [-4.852, 5.365, 11.743], [-6.218, 1.305, 11.645], [-2.125, 6.615, 11.776], [-0.611, 4.06, 11.878], [-5.809, 3.304, 13.412], [-4.244, 0.457, 13.356], [-2.792, 4.647, 13.417], [-1.254, 1.833, 13.316], [-7.244, 6.198, 13.311], [-0.495, 3.994, 15.443], [-6.55, 1.154, 15.528], [-5.038, 5.431, 15.482], [-3.52, 2.547, 15.498], [-1.987, 6.852, 15.46], [-2.737, 4.707, 17.111], [-1.27, 1.864, 17.234], [-7.346, 6.124, 17.166], [-5.784, 3.285, 17.171], [-4.214, 0.442, 17.181], [-0.49, 4.021, 18.853], [-6.525, 1.138, 18.864], [-5.014, 5.413, 18.819], [-3.516, 2.576, 18.905], [-2.022, 6.838, 18.887], [-2.758, 4.738, 21.035], [-1.22, 1.92, 20.93], [-7.317, 6.113, 20.992], [-5.754, 3.264, 20.937], [-4.32, 0.371, 21.035]]}}, {"contact_face": "(101)", "contact_strains_percent": [2.8, -6.9], "area_angstrom2": 35.9, "formula": "C100Cu8Zr20", "electron_barrier_eV": 4.29, "hole_barrier_eV": 1.01, "interface_energy_J_per_m2": 2.72, "rough_electron_barriers_at_the_semiconductors_upper_and_lower_faces_from_the_field_in_its_middle_eV": [4.21, 4.37], "k_mesh": [6, 6, 1], "largest_force_eV_per_angstrom": 0.221, "relaxation_settled": true, "thickest_mixed_layer_angstrom": 0.0, "contact_atoms": 28, "contact_atoms_over_3.6_angstrom_from_the_semiconductors": 19, "structure_from_the_learned_potential": {"lattice_angstrom": [[5.035, 3.561, 0.0], [-5.035, 3.561, 0.0], [3.258, -0.932, 31.151]], "species": ["Zr", "Zr", "Cu", "Cu", "Zr", "Zr", "Zr", "Zr", "C", "C", "C", "C", "C", "C", "C", "C", "C", "C", "C", "C", "C", "C", "C", "C", "C", "C", "C", "C", "C", "C", "C", "C", "C", "C", "C", "C", "C", "C", "C", "C", "C", "C", "C", "C", "C", "C", "C", "C", "C", "C", "C", "C", "C", "C", "C", "C", "C", "C", "C", "C", "C", "C", "C", "C", "C", "C", "C", "C", "C", "C", "C", "C", "C", "C", "C", "C", "C", "C", "C", "C", "C", "C", "C", "C", "C", "C", "C", "C", "C", "C", "C", "C", "C", "C", "C", "C", "C", "C", "C", "C", "C", "C", "C", "C", "C", "C", "C", "C", "Zr", "Zr", "Zr", "Zr", "Cu", "Cu", "Zr", "Zr", "Zr", "Zr", "Cu", "Cu", "Zr", "Zr", "Zr", "Zr", "Cu", "Cu", "Zr", "Zr"], "cartesian_positions_angstrom": [[-0.454, 6.318, -12.324], [-3.024, 4.558, -12.318], [2.151, 3.433, -11.228], [-0.62, 1.476, -11.012], [-0.732, 4.067, -10.161], [-3.308, 2.376, -10.025], [1.368, 1.914, -8.978], [3.758, 3.559, -8.672], [1.154, 4.509, -8.322], [-2.447, 3.531, -8.285], [0.01, 3.602, -8.132], [-1.317, 4.458, -8.095], [-2.506, 2.654, -6.989], [1.255, 5.369, -6.998], [-1.254, 1.747, -6.953], [-0.007, 2.639, -6.918], [-0.012, 6.232, -6.908], [-1.264, 5.358, -6.884], [2.506, 2.633, -6.874], [1.276, 1.819, -6.809], [-2.516, 3.558, -5.684], [1.268, 4.457, -5.702], [-1.258, 0.904, -5.677], [-0.008, 7.115, -5.671], [2.522, 3.58, -5.676], [-3.784, 4.432, -5.661], [0.012, 3.573, -5.645], [-1.253, 4.436, -5.633], [-2.512, 2.661, -4.42], [-1.249, 1.779, -4.403], [1.258, 5.339, -4.424], [0.011, 2.666, -4.402], [-0.003, 6.229, -4.399], [2.517, 2.678, -4.405], [-1.264, 5.342, -4.396], [1.267, 1.773, -4.395], [-2.518, 3.561, -3.147], [1.259, 4.451, -3.147], [0.0, 0.0, -3.147], [-1.259, 4.451, -3.147], [0.0, 3.561, -3.147], [-1.259, 0.89, -3.147], [2.518, 3.561, -3.147], [1.259, 0.89, -3.147], [-1.259, 5.341, -1.888], [-2.518, 2.67, -1.888], [1.259, 1.78, -1.888], [0.0, 6.231, -1.888], [1.259, 5.341, -1.888], [0.0, 2.67, -1.888], [-1.259, 1.78, -1.888], [2.518, 2.67, -1.888], [0.0, 0.0, -0.629], [-1.259, 4.451, -0.629], [2.518, 3.561, -0.629], [1.259, 0.89, -0.629], [-2.518, 3.561, -0.629], [1.259, 4.451, -0.629], [0.0, 3.561, -0.629], [-1.259, 0.89, -0.629], [1.259, 1.78, 0.629], [0.0, 6.231, 0.629], [-1.259, 1.78, 0.629], [2.518, 2.67, 0.629], [-1.259, 5.341, 0.629], [-2.518, 2.67, 0.629], [1.259, 5.341, 0.629], [0.0, 2.67, 0.629], [2.518, 3.561, 1.888], [1.259, 0.89, 1.888], [0.0, 3.561, 1.888], [-1.259, 0.89, 1.888], [0.0, 0.0, 1.888], [-1.259, 4.451, 1.888], [-2.518, 3.561, 1.888], [1.259, 4.451, 1.888], [-1.259, 1.78, 3.147], [2.518, 2.67, 3.147], [1.259, 5.341, 3.147], [0.0, 2.67, 3.147], [1.259, 1.78, 3.147], [0.0, 6.231, 3.147], [-1.259, 5.341, 3.147], [-2.518, 2.67, 3.147], [0.005, 0.004, 4.394], [-0.005, 3.558, 4.393], [-2.521, 3.56, 4.41], [1.256, 4.449, 4.405], [3.773, 4.448, 4.407], [2.514, 3.563, 4.41], [-1.264, 4.45, 4.407], [-3.772, 4.458, 4.416], [0.002, 6.229, 5.656], [-0.006, 2.66, 5.652], [1.252, 5.351, 5.667], [1.252, 1.801, 5.683], [-1.255, 5.362, 5.671], [-1.26, 1.792, 5.668], [-2.524, 2.662, 5.684], [2.516, 2.662, 5.69], [0.003, 0.023, 6.838], [-0.01, 3.601, 6.805], [1.251, 4.406, 6.891], [-1.258, 4.436, 6.902], [3.788, 4.407, 6.908], [-2.52, 3.619, 6.924], [-3.799, 4.428, 6.924], [2.518, 3.569, 6.943], [-2.532, 1.922, 8.567], [2.457, 1.736, 8.84], [0.046, 3.878, 8.871], [-0.129, 0.253, 8.984], [2.437, 3.962, 10.676], [-0.632, 2.187, 10.807], [-3.106, 3.083, 11.447], [-0.613, 4.927, 11.507], [1.568, 2.292, 12.5], [4.166, 4.004, 12.732], [1.41, 4.806, 13.503], [-1.125, 3.009, 13.451], [-1.189, 5.377, 14.771], [-3.67, 3.621, 14.769], [0.966, 2.949, 15.645], [-1.537, 1.149, 15.701], [0.803, 5.431, 16.834], [-1.72, 3.617, 16.818], [3.189, 2.531, 17.918], [0.671, 0.789, 17.951]]}, "structure_relaxed_in_r2scan": {"lattice_angstrom": [[5.035, 3.561, 0.0], [-5.035, 3.561, 0.0], [3.231, -1.417, 31.09]], "species": ["Zr", "Zr", "Cu", "Cu", "Zr", "Zr", "Zr", "Zr", "C", "C", "C", "C", "C", "C", "C", "C", "C", "C", "C", "C", "C", "C", "C", "C", "C", "C", "C", "C", "C", "C", "C", "C", "C", "C", "C", "C", "C", "C", "C", "C", "C", "C", "C", "C", "C", "C", "C", "C", "C", "C", "C", "C", "C", "C", "C", "C", "C", "C", "C", "C", "C", "C", "C", "C", "C", "C", "C", "C", "C", "C", "C", "C", "C", "C", "C", "C", "C", "C", "C", "C", "C", "C", "C", "C", "C", "C", "C", "C", "C", "C", "C", "C", "C", "C", "C", "C", "C", "C", "C", "C", "C", "C", "C", "C", "C", "C", "C", "C", "Zr", "Zr", "Zr", "Zr", "Cu", "Cu", "Zr", "Zr", "Zr", "Zr", "Cu", "Cu", "Zr", "Zr", "Zr", "Zr", "Cu", "Cu", "Zr", "Zr"], "cartesian_positions_angstrom": [[-0.455, 6.293, -12.223], [-3.045, 4.633, -12.229], [2.12, 3.544, -11.279], [-0.744, 1.473, -11.069], [-0.771, 4.014, -10.139], [-3.328, 2.379, -10.022], [1.347, 1.796, -9.041], [3.705, 3.592, -8.65], [1.163, 4.497, -8.279], [-2.46, 3.552, -8.222], [0.058, 3.576, -8.138], [-1.36, 4.494, -8.117], [-2.508, 2.657, -6.978], [1.253, 5.366, -6.978], [-1.248, 1.748, -6.96], [-0.012, 2.655, -6.923], [-0.004, 6.227, -6.918], [-1.255, 5.356, -6.882], [2.506, 2.629, -6.862], [1.277, 1.826, -6.83], [-2.518, 3.551, -5.682], [1.261, 4.458, -5.688], [-1.258, 0.901, -5.679], [-0.003, 7.12, -5.684], [2.518, 3.587, -5.674], [-3.778, 4.43, -5.674], [0.001, 3.578, -5.653], [-1.261, 4.434, -5.631], [-2.514, 2.665, -4.414], [-1.254, 1.779, -4.408], [1.259, 5.346, -4.418], [0.001, 2.67, -4.407], [0.001, 6.234, -4.407], [2.517, 2.668, -4.405], [-1.256, 5.344, -4.398], [1.26, 1.778, -4.405], [-2.518, 3.561, -3.147], [1.259, 4.451, -3.147], [0.0, 0.0, -3.147], [-1.259, 4.451, -3.147], [0.0, 3.561, -3.147], [-1.259, 0.89, -3.147], [2.518, 3.561, -3.147], [1.259, 0.89, -3.147], [-1.259, 5.341, -1.888], [-2.518, 2.67, -1.888], [1.259, 1.78, -1.888], [0.0, 6.231, -1.888], [1.259, 5.341, -1.888], [0.0, 2.67, -1.888], [-1.259, 1.78, -1.888], [2.518, 2.67, -1.888], [0.0, 0.0, -0.629], [-1.259, 4.451, -0.629], [2.518, 3.561, -0.629], [1.259, 0.89, -0.629], [-2.518, 3.561, -0.629], [1.259, 4.451, -0.629], [0.0, 3.561, -0.629], [-1.259, 0.89, -0.629], [1.259, 1.78, 0.629], [0.0, 6.231, 0.629], [-1.259, 1.78, 0.629], [2.518, 2.67, 0.629], [-1.259, 5.341, 0.629], [-2.518, 2.67, 0.629], [1.259, 5.341, 0.629], [0.0, 2.67, 0.629], [2.518, 3.561, 1.888], [1.259, 0.89, 1.888], [0.0, 3.561, 1.888], [-1.259, 0.89, 1.888], [0.0, 0.0, 1.888], [-1.259, 4.451, 1.888], [-2.518, 3.561, 1.888], [1.259, 4.451, 1.888], [-1.259, 1.78, 3.147], [2.518, 2.67, 3.147], [1.259, 5.341, 3.147], [0.0, 2.67, 3.147], [1.259, 1.78, 3.147], [0.0, 6.231, 3.147], [-1.259, 5.341, 3.147], [-2.518, 2.67, 3.147], [-0.001, -0.001, 4.402], [-0.004, 3.564, 4.391], [-2.52, 3.571, 4.42], [1.261, 4.448, 4.402], [3.775, 4.449, 4.406], [2.519, 3.568, 4.412], [-1.264, 4.453, 4.404], [-3.782, 4.452, 4.411], [0.004, 6.229, 5.663], [-0.008, 2.656, 5.642], [1.255, 5.355, 5.676], [1.258, 1.8, 5.68], [-1.257, 5.369, 5.681], [-1.262, 1.791, 5.678], [-2.522, 2.666, 5.688], [2.514, 2.659, 5.681], [0.017, 0.032, 6.848], [-0.015, 3.588, 6.795], [1.232, 4.4, 6.879], [-1.256, 4.45, 6.894], [3.793, 4.408, 6.9], [-2.516, 3.626, 6.953], [-3.793, 4.441, 6.896], [2.515, 3.584, 6.915], [-2.569, 1.799, 8.557], [2.319, 1.334, 8.974], [0.031, 3.528, 8.857], [-0.42, -0.303, 8.942], [2.347, 3.687, 10.719], [-0.597, 1.695, 10.751], [-3.239, 2.781, 11.322], [-0.688, 4.52, 11.461], [1.503, 1.929, 12.559], [4.097, 3.63, 12.782], [1.436, 4.515, 13.338], [-1.319, 2.62, 13.318], [-1.188, 4.942, 14.767], [-3.704, 3.222, 14.797], [0.936, 2.595, 15.625], [-1.604, 0.792, 15.679], [0.851, 5.062, 16.944], [-1.825, 3.131, 16.927], [3.176, 2.12, 17.806], [0.608, 0.447, 17.863]]}}], "notes_on_the_results": {"notes": ["the search could add or remove atoms at the chemical potentials given, as if from a reservoir, and the interface energy includes what that gained; had the two crystals been their only source, with pure elements left over, the same cells would give 2.73 J/m², or less if those elements reacted in turn"]}, "run_times": ["structure search with the learned potential PET-MAD, 3 runs (128 to 203 atoms): 1,033 to 1,322 s each on 16 vCPUs (AMD EPYC).", "r²SCAN relaxation in our DFT code, 2 runs (128 to 203 atoms): 172 to 632 s each on 16 vCPUs (AMD EPYC, Intel Xeon).", "r²SCAN single point in our DFT code (203 atoms): 692 s on 16 vCPUs (AMD EPYC).", "r²SCAN single point in our DFT code (128 atoms): 139 s on 16 vCPUs (AMD EPYC)."]}